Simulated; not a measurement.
{"formula": "In2CrZr2Se6", "space_group": "C2/m", "property": "altermagnetism and spin splitting", "method": {"name": "r²SCAN+rVV10", "program": "dft", "known_error": "Its classing of a given order agreed with a second analysis for all 137 antiferromagnets in our tests, so it is as sure as the calculated order and structure."}, "notes": ["These values belong to the calculated collinear order, which may well not be the real one, and another order would have others.", "The remaining notes are on the crystal's structure and ground state.", "r²SCAN+rVV10 can choose the wrong magnetic order, or give one to a crystal that really has none."], "caution": "The crystal's structure or ground state is in some doubt; see the notes after the results.", "values": {"is_altermagnet": false, "largest_spin_moment_within_a_sphere_μB": 3.39}, "structure": {"cell": {"a": 6.58, "b": 11.399, "c": 7.898, "beta": 106.07}, "sites": [["In", "4g", 0, 0.1672, 0], ["Cr", "2c", 0, 0, 0.5], ["Zr", "4h", 0, 0.3285, 0.5], ["Se", "4i", 0.2574, 0, 0.305], ["Se", "8j", 0.2413, 0.1648, 0.709]], "relaxed_in": "r²SCAN+rVV10", "starting_structure": "a calculated one from the Alexandria database"}, "ground_state": {"method": "r²SCAN+rVV10", "program": "dft", "energy_above_hull_meV_per_atom": 59, "magnetic_order": "antiferromagnetic", "kind_of_order_is_decided_in_this_method": false}, "notes_on_the_results": {"notes": ["In the calculated order, spins are opposed in 2/3 of the Cr–Cr pairs at 6.58 Å and in all at 7.90 Å. The real crystal's pattern can be another.", "It isn't an altermagnet, since a translation takes one spin's atoms to the other's, which makes the two spins' bands the same at every k-point. None of the orders that were searched is one.", "The remaining notes are on the crystal's structure and ground state.", "The magnetic order is undecided, since the lowest states are too close to rank with confidence.", "Calculated moments can open a gap as narrow as this crystal's in one that is really a metal, as r²SCAN's do in TaSe₂, though a real gap may also be wider."]}}